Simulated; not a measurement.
{"formula": "Li2ZnGeO4", "space_group": "Pmn2_1", "property": "dielectric response", "method": {"name": "r²SCAN perturbation theory, at 0 K", "program": "dft", "known_error": "In our tests against measurements, in r²SCAN, electronic permittivities of main-group and closed-shell compounds were typically 4% too high (65 crystals), and static ones under 20 were 4% off (85, mostly measured at room temperature)."}, "notes": ["The indices and the reflectance, at normal incidence, hold well below the gap and above the vibrations, and the polarisability is by Clausius and Mossotti's relation. A single permittivity is a mean over directions, and the single index and the reflectance follow from the mean electronic permittivity. The principal indices are listed lowest first, and the birefringence is their spread.", "Tensors have x along a and y in the plane of a and b, and a Born tensor is that of the atom at its site's listed position, with a row for each direction of the field. An element's sites are numbered in the structure's order.", "The listed frequencies are harmonic, at Γ and transverse, with each degenerate set given once. Stability away from Γ wasn't calculated.", "The static permittivity is for a cell that keeps its shape, so it leaves out any part from a piezoelectric strain.", "The remaining notes are on the crystal's structure and ground state.", "The gap in r²SCAN is typically 20 to 30% too narrow, by our tests."], "values": {"static_permittivity": 6.56, "electronic_permittivity": 3.1, "ionic_permittivity": 3.46, "refractive_index": 1.76, "principal_refractive_indices": [1.714, 1.775, 1.793], "birefringence": 0.08, "reflectance_below_the_gap": 0.076, "electronic_polarisability_Å3_per_formula_unit": 8.41, "static_permittivity_tensor": [[6.93, 0, 0], [0, 5.7, 0], [0, 0, 7.06]], "electronic_permittivity_tensor": [[3.22, 0, 0], [0, 2.94, 0], [0, 0, 3.15]], "born_charges_e": [{"site": "Li", "mean": 1.04, "tensor": [[0.93, 0.04, -0.04], [-0.02, 1.15, -0.03], [0.05, 0.09, 1.03]]}, {"site": "Zn", "mean": 2.02, "tensor": [[2.3, 0, 0], [0, 1.66, -0.06], [0, 0.26, 2.11]]}, {"site": "Ge", "mean": 2.99, "tensor": [[3.3, 0, 0], [0, 2.57, 0.1], [0, -0.33, 3.11]]}, {"site": "O1", "mean": -1.74, "tensor": [[-1.44, 0, 0], [0, -1.8, 0.26], [0, 0.35, -2.0]]}, {"site": "O2", "mean": -1.75, "tensor": [[-1.42, 0, 0], [0, -1.54, -0.19], [0, -0.16, -2.28]]}, {"site": "O3", "mean": -1.8, "tensor": [[-2.3, -0.17, -0.12], [-0.09, -1.59, -0.16], [-0.11, -0.05, -1.5]]}], "infrared_active_frequencies_cm-1": [129, 130, 149, 184, 196, 204, 205, 285, 319, 320, 346, 361, 402, 409, 415, 435, 440, 442, 446, 456, 468, 468, 482, 489, 489, 497, 518, 534, 693, 704, 712, 712, 738, 739, 762], "permittivity_that_each_adds": [0.0, 0.0, 0.0, 0.05, 0.27, 0.02, 0.2, 0.05, 0.11, 0.0, 0.0, 0.01, 0.02, 0.11, 0.04, 0.11, 0.63, 0.0, 0.16, 0.19, 0.44, 0.0, 0.0, 0.0, 0.41, 0.08, 0.04, 0.0, 0.24, 0.03, 0.02, 0.13, 0.05, 0.0, 0.02], "other_optical_frequencies_cm-1": [96, 191, 223, 289, 385, 419, 438, 451, 504, 706], "highest_polar_longitudinal_frequency_cm-1": 803}, "structure": {"cell": {"a": 6.229, "b": 5.466, "c": 5.024}, "sites": [["Li", "4b", 0.2491, 0.1663, 0], ["Zn", "2a", 0, 0.3329, 0.4984], ["Ge", "2a", 0, 0.6701, 0.9941], ["O", "2a", 0, 0.3643, 0.1062], ["O", "2a", 0, 0.6699, 0.6437], ["O", "4b", 0.2307, 0.8248, 0.1091]], "relaxed_in": "r²SCAN", "starting_structure": "a calculated one from the Materials Cloud three-dimensional crystals database, as copied in the data set Massive Atomic Diversity"}, "ground_state": {"method": "r²SCAN", "program": "dft", "energy_above_hull_meV_per_atom": 0, "magnetic_order": "none"}, "notes_on_the_results": {"notes": ["Of the 3.46 that the ions add to the mean permittivity, 0.63 comes from the vibration at 440 cm⁻¹ (kinetic energy 61% O and 34% Li), 0.44 from that at 468 cm⁻¹ (61% Li and 37% O) and 0.41 from that at 489 cm⁻¹ (68% Li and 29% O). The lowest vibration that adds 0.1 or more is at 196 cm⁻¹ (49% Zn and 37% O), and adds 0.27. The polar vibrations' mean frequency, weighted by what each adds and taken over inverse squares, is 363 cm⁻¹. That leaves out those under 196 cm⁻¹, which together add only 0.05.", "The lowest optical vibration's kinetic energy is 55% Zn, 29% Ge and 16% O, and the highest one's 89% O."]}, "run_times": {"this_property": ["r²SCAN DFPT Γ-point phonons, permittivity and Born charges with their ground state (16 atoms, 54 k-points, further k-points of its own for the field's response): 29 s on 16 vCPUs (AMD EPYC)."]}}